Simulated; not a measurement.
{"material": "amorphous SiO₂/largely crystalline HfO₂ with an oxide layer of Sn", "family": "dipole layers between amorphous silica and largely crystalline hafnia", "design": {"dopant": "Sn", "codopant": null, "share": 50}, "added_cations_1e14_per_cm2": {"Sn": 7.26}, "method": "Learned potentials made this structure. NEP89 quenched the two films, and PET-MAD relaxed them, and then, with every mass set to 25 u, melted the middle of the stack at 5000 K, held it at 3200 K for 4.5 ps, cooled it to 1400 K in 9 ps and then to 100 K, and relaxed it. r²SCAN at 500 eV (PAW, Γ point, dipole correction) then relaxed it for up to 12 steps, towards 0.12 eV/Å. Atoms tagged 0 stayed where the potentials put them, and those tagged 2 moved as one body. The undoped stacks' and crystalline oxides' values were calculated beforehand in the DFT code, with the same PAW files. A threshold shift is the vacuum step of a blank, which is the same stack with a layer of HfO₂, less this stack's.", "check_against_measurements": "This method missed its check: for six elements, differences between mean shifts were 0.32 V off, where 0.25 was allowed and predicting no change gives 0.44. That supports a large change's direction, and not its size. The other quantities are unchecked. No measured shift was compared for Sn.", "limits": "There is no silicon channel, gate metal or fixed charge, and the layer was put at the interface by hand. The potentials have no explicit long-range electrostatics. PET-MAD's energies favour large dipoles more than r²SCAN's do, so it probably exaggerates differences between layers. The slab's free faces can set its gap. The melt's height is fixed by an assumed volume for each oxide, which the added thickness mostly repeats.", "note": "This is one small glass. Its step scatters from glass to glass by 0.6 to 1.2 V, depending on the layer, so only the mean of many is a prediction. A state's shares are as the DFT code divides it among the atoms, and another division would give other shares.", "zero_of_the_shifts": "The blank only adds HfO₂ to HfO₂, which should shift nothing, yet its vacuum step lies 0.26 ± 0.05 V from that of the stack with no layer, for an unknown cause. So the zero of these shifts is unsure by about that much, and those from the blank were mostly more negative than the measured ones. This layer's mean shift is negative from the blank and positive from the stack with no layer, so the calculation doesn't show which way it moves a threshold.", "threshold_shift_of_all_cells_V": {"mean": -0.005, "standard_error": 0.066, "cells": 121, "mean_from_the_stack_with_no_layer": 0.246}, "r2SCAN": {"vacuum_step_hafnia_less_silica_eV": -1.47, "slab_gap_eV": 2.397, "highest_filled_state_shares": {"O": 0.96, "Si": 0.01, "Hf": 0.02, "Sn": 0.01}, "lowest_empty_state_shares": {"O": 0.58, "Si": 0.02, "Hf": 0.02, "Sn": 0.38}, "threshold_shift_V": 0.415, "largest_force_left_eV_per_angstrom": 0.102, "dopants": {"Sn": {"effective_coordination_number": 4.72, "oxygen_bond_angstrom": 2.012, "share_of_its_oxygens_on_Si": 0.27, "share_of_its_oxygens_on_Hf": 0.46}}, "Si_O_Si_bridges": 44, "oxygens_on_one_Si": 8, "O_O_bonds": 0}, "structure_from_the_learned_potentials": {"cell_angstrom": [10.5, 10.5, 29.0], "elements": "O Si O O O Si Si Si Si O O Si O O Si O O Si O O O Si O O O O O Si Si Si O O O O O Si O Si O Si O O O Si Si O O O Si Si O O Si O Si O O O O O O Si O O Si O O O O O O Si Hf O O Hf O Hf O Hf O O Hf O Hf O O O O O Hf Hf Hf O O Hf O O O Hf O Hf O Hf O O O O Hf Hf Hf Hf O Hf O O O Hf O O O O O Hf O Hf O O O O Hf O O O O Hf O O O O O Hf O O O O O Sn O O O O O O Sn Sn O O O O O Sn Sn Sn Sn Sn O O", "tags": "000101101000011110101101111000110100010111000001100111101000011001010111222211211122221111112221221122221111221112222112212122111112211121222211111111111111111111111111", "positions_angstrom": [[9.705, 2.914, 5.181], [5.353, 4.503, 6.592], [2.316, 9.972, 5.706], [4.213, 5.64, 10.485], [0.91, 6.389, 7.521], [6.641, 2.534, 16.203], [5.438, 10.369, 11.545], [0.956, 6.766, 5.922], [1.347, 6.809, 11.579], [6.154, 0.969, 7.787], [7.594, 1.298, 5.619], [10.492, 2.656, 8.331], [0.578, 3.699, 7.236], [8.028, 8.492, 10.248], [4.842, 2.589, 10.809], [1.448, 7.13, 9.969], [2.29, 9.972, 10.081], [9.18, 1.547, 5.957], [5.41, 10.064, 9.945], [6.654, 5.392, 6.212], [3.448, 3.257, 11.339], [2.528, 9.527, 11.621], [1.204, 1.643, 8.709], [6.002, 6.658, 15.475], [9.73, 1.343, 12.791], [5.516, 1.479, 11.775], [9.022, 6.814, 14.805], [7.882, 5.614, 7.218], [3.874, 9.891, 6.242], [2.011, 6.292, 8.707], [10.422, 6.82, 12.245], [6.505, 6.365, 9.878], [5.508, 2.968, 6.075], [2.013, 5.356, 11.895], [10.183, 0.298, 5.608], [0.75, 9.684, 6.171], [4.953, 0.424, 5.539], [7.908, 7.094, 9.482], [9.308, 1.839, 7.556], [2.936, 4.684, 10.766], [10.402, 0.104, 10.406], [7.704, 2.495, 15.002], [0.666, 5.363, 5.099], [6.073, 1.426, 6.221], [3.725, 6.947, 6.404], [9.153, 5.271, 6.373], [5.13, 4.514, 8.213], [2.17, 4.76, 9.314], [8.722, 4.556, 9.891], [10.303, 4.247, 5.914], [4.221, 5.457, 5.947], [9.853, 3.436, 9.584], [1.032, 0.076, 9.189], [9.265, 9.327, 12.406], [5.523, 5.104, 9.684], [3.804, 10.355, 7.806], [1.393, 10.311, 12.619], [2.442, 7.147, 5.468], [4.506, 8.368, 6.167], [0.769, 9.697, 7.804], [0.193, 8.203, 5.705], [7.909, 8.586, 11.89], [5.924, 3.744, 10.508], [7.91, 7.113, 7.868], [4.909, 0.551, 8.756], [2.306, 8.019, 12.112], [7.689, 4.542, 8.439], [4.328, 1.872, 9.446], [3.37, 6.848, 8.001], [4.365, 6.331, 17.898], [9.189, 6.124, 9.793], [10.242, 0.046, 12.039], [0.903, 6.59, 23.462], [0.894, 2.587, 21.894], [0.902, 5.113, 22.079], [4.4, 1.336, 23.475], [9.448, 1.249, 19.416], [2.597, 10.337, 18.618], [2.652, 5.439, 23.895], [0.801, 2.308, 19.784], [7.98, 3.957, 18.514], [8.358, 4.437, 11.46], [6.15, 3.999, 22.368], [6.152, 0.187, 23.901], [0.899, 1.332, 23.474], [7.898, 10.366, 22.08], [1.551, 6.15, 14.961], [2.638, 1.214, 20.122], [9.62, 6.507, 19.801], [0.901, 3.833, 18.472], [6.154, 4.974, 18.4], [4.384, 2.365, 19.851], [7.901, 6.588, 23.465], [4.397, 7.836, 21.887], [0.9, 10.368, 22.073], [9.704, 4.976, 18.519], [2.649, 2.629, 23.849], [7.896, 2.589, 21.889], [2.652, 9.009, 20.221], [9.822, 10.288, 17.855], [6.153, 7.878, 23.842], [7.9, 1.337, 23.473], [4.402, 10.364, 22.086], [2.65, 3.997, 22.373], [9.671, 3.656, 20.295], [9.99, 5.06, 16.529], [9.35, 8.23, 17.062], [2.779, 0.497, 16.176], [6.15, 9.25, 22.37], [9.65, 9.253, 22.359], [6.096, 10.315, 18.351], [2.625, 4.985, 18.514], [7.951, 9.614, 18.61], [4.401, 6.583, 23.47], [2.644, 7.881, 23.84], [9.643, 2.633, 23.851], [7.896, 7.838, 21.88], [0.892, 7.696, 19.709], [2.694, 3.768, 20.234], [9.652, 5.444, 23.893], [4.4, 5.112, 22.08], [6.119, 6.501, 19.916], [9.651, 7.884, 23.83], [4.425, 7.584, 19.781], [4.397, 2.585, 21.89], [2.649, 9.25, 22.365], [5.24, 1.95, 15.553], [1.053, 1.063, 18.176], [7.637, 6.498, 17.964], [6.139, 1.193, 19.956], [7.945, 7.832, 19.704], [9.652, 0.189, 23.89], [6.151, 5.437, 23.893], [9.742, 8.937, 20.241], [6.306, 4.05, 16.636], [7.83, 2.385, 19.749], [2.646, 0.187, 23.894], [6.031, 9.018, 20.117], [7.9, 5.116, 22.077], [0.903, 7.838, 21.876], [6.148, 2.63, 23.844], [9.649, 4.001, 22.374], [6.053, 3.761, 20.17], [6.995, 1.582, 17.545], [9.496, 0.636, 16.168], [3.552, 8.456, 14.95], [2.618, 4.032, 16.422], [0.907, 4.321, 15.247], [6.338, 9.008, 16.657], [0.949, 2.367, 15.052], [4.288, 3.675, 18.267], [2.681, 6.462, 19.936], [3.977, 9.952, 12.168], [0.526, 8.934, 15.166], [0.234, 7.144, 16.046], [9.532, 1.977, 14.65], [1.071, 6.428, 17.978], [7.652, 7.135, 12.507], [6.643, 9.573, 12.231], [9.835, 4.118, 13.901], [1.041, 9.056, 18.169], [3.617, 2.323, 16.538], [8.971, 5.692, 12.968], [2.158, 9.795, 14.767], [4.678, 7.794, 16.386], [7.674, 7.475, 16.141], [4.252, 1.091, 18.141], [4.24, 8.962, 18.132]]}, "structure_after_r2SCAN": {"cell_angstrom": [10.5, 10.5, 29.0], "elements": "O Si O O O Si Si Si Si O O Si O O Si O O Si O O O Si O O O O O Si Si Si O O O O O Si O Si O Si O O O Si Si O O O Si Si O O Si O Si O O O O O O Si O O Si O O O O O O Si Hf O O Hf O Hf O Hf O O Hf O Hf O O O O O Hf Hf Hf O O Hf O O O Hf O Hf O Hf O O O O Hf Hf Hf Hf O Hf O O O Hf O O O O O Hf O Hf O O O O Hf O O O O Hf O O O O O Hf O O O O O Sn O O O O O O Sn Sn O O O O O Sn Sn Sn Sn Sn O O", "tags": "000101101000011110101101111000110100010111000001100111101000011001010111222211211122221111112221221122221111221112222112212122111112211121222211111111111111111111111111", "positions_angstrom": [[9.705, 2.914, 5.181], [5.353, 4.503, 6.592], [2.316, 9.972, 5.706], [4.171, 5.659, 10.49], [0.91, 6.389, 7.521], [6.494, 2.753, 15.837], [5.377, 10.417, 11.55], [0.956, 6.766, 5.922], [1.302, 6.843, 11.561], [6.154, 0.969, 7.787], [7.594, 1.298, 5.619], [10.492, 2.656, 8.331], [0.578, 3.699, 7.236], [7.954, 8.567, 10.163], [4.788, 2.613, 10.804], [1.444, 7.141, 9.954], [2.278, 9.987, 10.032], [9.18, 1.547, 5.957], [5.386, 10.078, 9.959], [6.654, 5.392, 6.212], [3.393, 3.274, 11.342], [2.483, 9.56, 11.566], [1.204, 1.643, 8.709], [5.869, 6.88, 15.184], [9.649, 1.422, 12.594], [5.454, 1.519, 11.787], [8.868, 7.002, 14.562], [7.882, 5.614, 7.218], [3.874, 9.891, 6.242], [2.011, 6.292, 8.707], [10.345, 6.862, 12.146], [6.451, 6.393, 9.835], [5.508, 2.968, 6.075], [1.972, 5.394, 11.901], [10.183, 0.298, 5.608], [0.75, 9.684, 6.171], [4.953, 0.424, 5.539], [7.862, 7.123, 9.472], [9.308, 1.839, 7.556], [2.895, 4.705, 10.776], [10.346, 0.079, 10.305], [7.558, 2.701, 14.639], [0.666, 5.363, 5.099], [6.073, 1.426, 6.221], [3.725, 6.947, 6.404], [9.153, 5.271, 6.373], [5.13, 4.514, 8.213], [2.143, 4.764, 9.32], [8.698, 4.566, 9.846], [10.303, 4.247, 5.914], [4.221, 5.457, 5.947], [9.855, 3.458, 9.575], [1.021, 0.079, 9.154], [9.204, 9.374, 12.327], [5.479, 5.123, 9.683], [3.804, 10.355, 7.806], [1.327, 10.406, 12.5], [2.442, 7.147, 5.468], [4.506, 8.368, 6.167], [0.769, 9.697, 7.804], [0.193, 8.203, 5.705], [7.835, 8.672, 11.798], [5.864, 3.767, 10.511], [7.91, 7.113, 7.868], [4.909, 0.551, 8.756], [2.222, 8.078, 12.092], [7.689, 4.542, 8.439], [4.308, 1.869, 9.446], [3.37, 6.848, 8.001], [4.222, 6.563, 17.56], [9.138, 6.151, 9.81], [10.168, 0.093, 11.923], [0.756, 6.849, 23.105], [0.748, 2.847, 21.537], [0.756, 5.372, 21.721], [4.254, 1.595, 23.117], [9.296, 1.496, 19.092], [2.459, 10.587, 18.272], [2.506, 5.699, 23.537], [0.653, 2.548, 19.437], [7.831, 4.19, 18.157], [8.237, 4.441, 11.383], [6.003, 4.259, 22.011], [6.006, 0.447, 23.544], [0.752, 1.592, 23.117], [7.752, 10.626, 21.723], [1.388, 6.352, 14.653], [2.501, 1.473, 19.767], [9.479, 6.759, 19.456], [0.771, 4.064, 18.129], [6.013, 5.201, 18.033], [4.25, 2.61, 19.516], [7.754, 6.848, 23.108], [4.25, 8.096, 21.53], [0.754, 10.627, 21.716], [9.554, 5.206, 18.194], [2.503, 2.889, 23.491], [7.749, 2.849, 21.531], [2.511, 9.262, 19.871], [9.686, 10.488, 17.57], [6.006, 8.138, 23.485], [7.753, 1.597, 23.115], [4.255, 10.624, 21.728], [2.504, 4.257, 22.015], [9.528, 3.91, 19.935], [9.869, 5.25, 16.219], [9.201, 8.436, 16.799], [2.665, 0.733, 15.913], [6.004, 9.51, 22.013], [9.503, 9.513, 22.001], [5.953, 10.56, 18.004], [2.485, 5.23, 18.183], [7.793, 9.861, 18.278], [4.254, 6.843, 23.112], [2.498, 8.141, 23.482], [9.496, 2.893, 23.493], [7.75, 8.098, 21.522], [0.76, 7.942, 19.366], [2.571, 4.028, 19.885], [9.505, 5.704, 23.535], [4.253, 5.372, 21.722], [5.974, 6.749, 19.558], [9.504, 8.144, 23.472], [4.286, 7.831, 19.444], [4.25, 2.845, 21.532], [2.502, 9.51, 22.007], [5.095, 2.158, 15.186], [0.891, 1.282, 17.855], [7.493, 6.719, 17.63], [6.004, 1.441, 19.615], [7.807, 8.074, 19.354], [9.505, 0.449, 23.533], [6.004, 5.697, 23.536], [9.613, 9.203, 19.859], [6.153, 4.27, 16.271], [7.68, 2.627, 19.406], [2.499, 0.447, 23.536], [5.876, 9.272, 19.768], [7.753, 5.376, 21.72], [0.756, 8.098, 21.519], [6.001, 2.89, 23.486], [9.502, 4.261, 22.016], [5.907, 4.015, 19.81], [6.833, 1.823, 17.191], [9.324, 0.848, 15.893], [3.321, 8.633, 14.733], [2.522, 4.262, 16.078], [0.808, 4.508, 14.97], [6.2, 9.261, 16.298], [0.833, 2.543, 14.81], [4.146, 3.902, 17.913], [2.544, 6.709, 19.598], [3.908, 10.009, 12.149], [0.346, 9.156, 14.929], [0.085, 7.343, 15.754], [9.407, 2.181, 14.396], [0.934, 6.66, 17.65], [7.514, 7.201, 12.333], [6.598, 9.65, 12.235], [9.73, 4.242, 13.678], [0.932, 9.28, 17.815], [3.521, 2.567, 16.22], [8.825, 5.788, 12.796], [1.979, 10.018, 14.569], [4.55, 8.022, 16.076], [7.529, 7.722, 15.845], [4.13, 1.334, 17.811], [4.107, 9.199, 17.788]]}, "run_times": ["melt and quench of 2 cells with the learned potential PET-MAD, 64 runs (168 atoms): 2,210 to 6,397 s each on 4 vCPUs (AMD EPYC, Intel Xeon).", "r²SCAN relaxation, 126 runs (168 atoms): 108 to 1,826 s each on 16 vCPUs (AMD EPYC, Intel Xeon).", "HSE06 single point, 4 runs (168 atoms): 455 to 894 s each on 16 vCPUs (AMD EPYC, Intel Xeon)."]}